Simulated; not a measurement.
{"formula": "Y3AgIn3Ge2", "space_group": "P-62m", "property": "optical response and colour of a metal", "method": {"name": "r²SCAN", "program": "dft", "known_error": "In our tests on 21 metals, its reflectance near 633 nm missed the measured one by 4 percentage points in the median, but by 19 to 28 in copper, TiN and AuAl₂, and in an earlier test by 38 in VN."}, "notes": ["The spectrum is that of independent particles, without local fields or spin–orbit coupling. The free electrons' damping isn't calculated, but taken as 0.1 eV. The transitions between bands are smeared by 0.1 eV, and their lifetimes, which would smooth peaks and dips, are left out.", "A reflectance is a flat surface's at normal incidence, and the colour is that of its mirror reflection in daylight. They and ε are means over polarisations. The film is free-standing and has that mean ε, and the sunlight is AM1.5G. The sphere is far smaller than the wavelength, and a value for a range is a mean over photon energy. The dip is the lowest clear local minimum from 390 to 750 nm, and its place is only rough.", "The lowest plasmon is taken as the first energy at which ε₁ rises through zero with an ε₂ under 2, or under 5 if that zero is sharp. The strongest peak of energy loss can lie far higher. Over 8 eV ε₁ often grazes zero, so the plasmon can be many eV wide, and another zero could have counted. Its energy hasn't been tested against measurement."], "values": {"unscreened_plasma_energy_of_free_electrons_eV": 3.28, "least_unscreened_plasma_energy_over_polarisations_eV": 3.11, "polarisation_of_plasmon_and_onset": "none, as they are those of the mean ε", "lowest_plasmon_eV": 13.36, "interband_onset_eV": null, "reflectance_percent": {"450 nm": 57, "550 nm": 53, "633 nm": 52, "650 nm": 52}, "permittivity_at_633_nm": {"ε1": 4.8, "ε2": 23}, "dip_in_reflectance": {"wavelength_nm": 650, "reflectance_percent": 52}, "interband_ε2": {"0.5 eV": 30, "0.75 eV": 51, "1 eV": 38, "1.25 eV": 34, "1.5 eV": 27, "2 eV": 23, "3 eV": 16, "5 eV": 5.9}, "colour_CIELAB": {"L*": 78, "a*": -1, "b*": -3, "C*": 3}, "sunlight_absorbed_by_an_opaque_piece_percent": 43, "daylight_through_a_10_nm_film_percent": 19, "width_of_hyperbolic_range_eV": 0.0, "absorption_of_a_small_sphere_in_water_um2_per_um3": {"400 to 700 nm": 12, "700 to 1350 nm": 4.8}, "mean_interband_ε2_from_800_to_2500_nm": 37}, "structure": {"cell": {"a": 7.418, "c": 4.315}, "sites": [["Y", "3f", 0.4097, 0, 0], ["Ag", "1a", 0, 0, 0], ["In", "3g", 0.7509, 0, 0.5], ["Ge", "2d", "1/3", "2/3", 0.5]], "relaxed_in": "r²SCAN", "starting_structure": "a calculated one from the Alexandria database"}, "ground_state": {"method": "r²SCAN", "program": "dft", "energy_above_hull_meV_per_atom": 56, "magnetic_order": "none"}, "notes_on_the_results": {"notes": ["The free electrons' plasma energy is 3.28 eV (3.4 across c and 3.1 along c). The mean ε₁ first rises through zero at 0.50 eV, but with an ε₂ of 38 that is too damped to count as a plasmon. The lowest zero that is sharp, or has little loss, is the plasmon at 13.36 eV.", "Up to 8 eV, the mean ε₂ of the transitions between bands has a local peak of 50 at 0.8 eV. It is already over 1 at 0.3 eV, the lowest energy that is looked at, so no onset is given. A clear window, in which it stays under 1 just above the plasmon, is looked for only where the plasmon lies under 5 eV.", "At 633 nm, depending on the polarisation, it reflects 55% across c and 46% along c, a contrast of 9 points.", "The absorption of a small sphere of it in water has no strong, clear peak between 0.5 and 5 eV, but rises to 86 μm² per μm³ by 5 eV. The sphere's plasmon needs ε₁ near −3.5 and a small ε₂.", "From 2.68 eV to 3.63 eV, ε₁ is negative for one polarisation and positive for another, and that is the widest of several such stretches. But to count as hyperbolic it has to be larger in size than ε₂ in both, and no such range is 0.05 eV wide. Within that stretch it comes nearest at 3.16 eV, where ε is −10 + 17i across c and 7.1 + 12i along c."]}, "run_times": {"this_property": ["r²SCAN single point with independent-particle optics (9 atoms, 360 k-points, 134 bands, k·p interpolation between the k-points): 82 s on 4 vCPUs (AMD EPYC)."]}}